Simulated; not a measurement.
{"formula": "Mg(HSO4)2·H2O", "space_group": "P2_1/c", "property": "Bader charges", "method": {"name": "r²SCAN+rVV10, with Bader's analysis of the density", "program": "our DFT code", "known_error": "In our tests on over 100 crystals, our DFT code's and VASP's mean charges of an element differed by 0.01 e in the median, and by about 0.3 e at most, in perchlorates, where our DFT code's match a calculation with all the electrons."}, "notes": ["Sites are numbered by element in the order of the structure's list, and are given only where an element's atoms differ by 0.05 e or more.", "A Bader charge is not an oxidation state: in a salt it's usually smaller, and in an alloy it also counts how the atoms share the space.", "Our own script averages the atoms' charges, and gives any maximum of the density on a bond between two like atoms of a non-metal or metalloid to those atoms.", "The remaining notes are on the crystal's structure and ground state.", "The gap in r²SCAN+rVV10 is typically 20 to 30% too narrow, by our tests."], "caution": "The crystal's structure or ground state is in some doubt; see the notes after the results.", "values": {"mean_charges_e": {"Mg": 1.8, "H": 0.65, "S": 4.1, "O": -1.4}, "charges_of_unlike_sites_e": {"O1": -1.45, "O2": -1.33, "O3": -1.45, "O4": -1.45, "O5": -1.21, "O6": -1.45, "O7": -1.46, "O8": -1.45, "O9": -1.34}, "mean_basin_volumes_Å3": {"Mg": 4.6, "H": 1.7, "S": 3.5, "O": 15.3}}, "structure": {"cell": {"a": 8.505, "b": 4.923, "c": 15.893, "beta": 110.31}, "sites": [["Mg", "4e", 0.2425, 0.2467, 0.4896], ["H", "4e", 0.1548, 0.0647, 0.235], ["H", "4e", 0.1943, 0.6108, 0.2466], ["H", "4e", 0.3076, 0.718, 0.8265], ["H", "4e", 0.4172, 0.7351, 0.7256], ["S", "4e", 0.001, 0.7448, 0.3879], ["S", "4e", 0.4711, 0.7409, 0.6036], ["O", "4e", 0.0424, 0.0306, 0.4054], ["O", "4e", 0.0922, 0.2413, 0.2166], ["O", "4e", 0.1168, 0.1405, 0.0725], ["O", "4e", 0.1493, 0.5732, 0.4064], ["O", "4e", 0.2603, 0.7228, 0.7612], ["O", "4e", 0.3208, 0.5953, 0.0657], ["O", "4e", 0.3813, 0.1438, 0.4102], ["O", "4e", 0.4449, 0.0433, 0.0759], ["O", "4e", 0.4807, 0.2493, 0.7928]], "relaxed_in": "r²SCAN+rVV10", "starting_structure": "a measured one from the Crystallography Open Database"}, "ground_state": {"method": "r²SCAN+rVV10", "program": "our DFT code", "energy_above_hull_meV_per_atom": 0, "magnetic_order": "none"}, "notes_on_the_results": {"notes": ["The remaining notes are on the crystal's structure and ground state.", "Learned potentials relaxed some other structures of this formula and put them higher, and DFT didn't calculate them, so one may still be lower."]}, "run_times": {"this_property": ["Our DFT code, r²SCAN+rVV10 single point with Bader charges (64 atoms, 64 k-points): 39 s on 16 vCPUs (AMD EPYC)."]}}